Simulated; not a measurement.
{"film": "HfN", "face": "HfN(100)", "precursor": "Hf(N(CH3)2)3Cp", "co_reactants": ["N2H4"], "abbreviations": {"CpH": "cyclopentadiene, C5H6", "Cp": "cyclopentadienyl, C5H5"}, "about": "A calculated cycle of thermal atomic layer deposition (ALD), in growth on one face of the film itself, so it says nothing of nucleation on another material. Its values are calculated, and use a measurement only where they say so. The precursor and the process may never have been tried, and volatility wasn't calculated. * marks an adsorbed species, (g) a gas and (s) a solid. Formulas show which atoms are joined, and no multiple bonds.", "caveat": "In rev-vdW-DF2's tests of this slab with Cl, CO and an adatom, a finer k-mesh than the energies' moved an energy of adsorption by up to 0.02 eV (1.1%), a wider cell (where the site was the same) by 0.01 eV (0.6%), and more held layers by 0.07 eV (3.0%), where the percentages are of those energies' mean size. Its low work function can bring the program's warning of density in the vacuum, but 7.5 Å more vacuum moved the energies of NH₃, NH₂ and Br by at most 0.001 eV (0.1% of their binding). Vibrations are taken on a rigid slab, so by the reduced mass the stretch of a bond to one of its N, other than H's, can be a quarter or more too low.", "series": ["Thermal ALD on HfN(100) with N2H4, in which the metal's precursor changes", "Thermal ALD on HfN(100) from Hf(N(CH3)2)3Cp, in which the co-reactant changes", "Thermal ALD from Hf(N(CH3)2)3Cp and N2H4, in which the film or its face changes"], "conditions": "Hf(N(CH3)2)3Cp at 10 Pa for 2 s, then N2H4 at 100 Pa for 10 s, each followed by 5 s in vacuum.", "method": {"slab": "The slab was cut from the crystal at rev-vdW-DF2's lattice (a = 4.529 Å), and is 6.9 Å thick, with its lowest 50% of atoms held and Hf and N outermost. In rev-vdW-DF2 it had the lowest surface energy of 6 endings with the film's own formula, of 6 low-index faces that aren't polar, each in its smallest cell.", "dft": "Plane-wave PAW DFT in our DFT code. Each adsorbed fragment and each step was calculated alone on a slab about 11 to 14 Å wide. Learned potentials proposed poses and paths, and rev-vdW-DF2 gave the structures and the adsorbates' harmonic vibrations. r²SCAN+rVV10, optB88-vdW and RPBE are single points on those. optB88-vdW is close kin to rev-vdW-DF2, so their agreement shows little. RPBE has no dispersion, and can leave a molecule unbound on those structures, which acts as a false barrier to its landing, so its kinetics means little for bulky precursors.", "network": "The steps were listed by rule: the loss of each ligand, the scissions of small fragments, chosen transfers of H and of ligands, and the ways to volatile products. A step outside that list may be faster. A metal complex or silane that any of our cycles doses is taken only in the pose in which it lands, even where a step makes it on the face. Some have a form that is lower by 0.2 to about 2 eV, so such a step can be far too slow. A larger ligand breaks down only by the one or two routes that a rough search with the learned potential PET-MAD found easiest, and takes H in one order. That choice matters: for one Ru precursor, adding other cycles' carbon fragments cut the growth 7 to 600 times, and the precursor's own deposition thousands of times. On a nitride the metal can also take one NH3, or a fragment of it, which may have fewer H as ligands leave. It keeps that while its other ligands leave in one assumed order. The metal and its N then join a nitride as at a kink, bare or with one adsorbed O, or in the further run with one halogen, and nitrides can grow in every run. No N bridges two adsorbed metal atoms, and the slab's own N can be bonded to, but leaves only by way of the solid. An amine or a hydrazine gives the metal N only by breaking on the face. For crowding, species with only N, H and the metal count as a co-reactant's, whichever reactant brought their N.", "rates": "Harmonic transition-state theory, on the adsorbates' own modes less a saddle's lowest, with those under 50 cm⁻¹ raised to that, and ideal gases with their full entropy. There's no tunnelling, and equivalent paths count once. Diffusion and a molecule's landing in its adsorbed state are assumed to have no barrier. An atom joins or leaves a solid, with no barrier, as a bare adatom. On a flat face a lone one usually lies well above the solid, so the last ligand may leave more easily at a real step or island. A metal atom can also do so with one of the face's O, as at a kink, and in a further run with one halogen. Either can give etching, which may or may not be real. Where DFT's layers of a compound film's own elements, or of Al or Zn, gather into islands, atoms also pass straight between those and the solids, which can speed etching as well as growth, though a step's values are a lone adatom's. Other atoms first have to leave theirs.", "simulation": "Our own mean-field rate equations, with 15 sites a nm² and nothing fitted to measurements, ran from the clean face for up to 100 cycles. Residues can go on building up for thousands, so even a growth that isn't marked as still changing may later fall, or stop. By-products never return, one with a metal, Si or B but no C or H leaves no faster than its vapour pressure in that functional allows (where it isn't also a reactant, and the calculated solids and 100 Pa of O2 can make it up; RPBE's is often many powers of ten above the others', and can give false etching), and the face keeps its structure. In a cycle, residues stay on top and block the face, and a solid that their chemical potentials favour is only noted. The precursor was also run by itself, on the steps that all its cycles on this face share, and once more with its metal's carbides, nitrides, oxides and phosphides free to grow and one atomic layer of the film within reach. Any carbon of its own can also become graphite, with no barrier, in a third such run, and in no other. In those three its own O, and its N except on a nitride, are crowded as its other fragments are. No other solid has a surface of its own, so the model can miss the growth of an oxide that ends a real window. The cycles ended sooner only where they repeated exactly, or were very slow to integrate. Any others are marked as still changing if their deposit varied by over 5% plus 0.005 atoms a nm² in the last 30, unless they swing. A swing's mean can depend on the time steps. The metal and each calculated compound of the film's two elements can grow, with no barrier to nucleation or to mixing, though a bare metal atom reaches a compound only through its pure solid, and one atomic layer of the earlier film can react in each cycle, or in the whole of a reactant's run by itself. Many windows rest on that depth. Bare foreign adatoms that are under 1e-20 a site name no solid, unless the face also holds islands of them, or bare carbon chains.", "crowding": "A fragment's binding weakens as in DFT's layers of it, or of one with the same two or more atoms other than H, and steeply beyond the densest, which a small cell can make too sharp for a large ligand. Any other, and NH3, is raised by the layer's spreading pressure times its van der Waals footprint, and if it's volatile by at most its binding. Any attraction in DFT's layers is left out, unless single atoms gather into islands. A gas with a calculated vapour pressure counts as volatile above 1e-4 Pa, a sharp switch that can itself start or stop the growth. Only this cycle's own layers lend their curves, so another cycle on this face may crowd the same fragment differently. A molecule that may lie on top of the layer takes almost no room, so one that evaporates slowly can pile up past a layer. A metal complex's saddle is raised as its reactants are, and any other by the mean of its two sides. There are no hydrogen bonds between unlike species, so NH3 and H2O are hindered too much. In 5678 of our rev-vdW-DF2 calculations of a fragment or a saddle in a layer of another, made after this rule was chosen, the mean rise was 0.52 eV, and 0.80 eV by this rule, whose mean error was 0.50 eV (77% of the rises' mean size). 40% of those layers were of O, CO, Cl or F, and 75% on pure metals. A full layer can jam, since a step's products need their whole size in it, which can give a false lack of growth. Growth can be very sensitive to those sizes: making one residue 7% smaller cut one cycle's a hundredfold, and giving fragments that differ only in H their own sizes, in place of one, moved some onsets by over 200 K, in several functionals alike. The model also assumes that H crowds only H, that bare metal atoms crowd only each other, that a co-reactant's own O, N, halogen, Si, B, Al or Zn species crowd only each other (but for O beside a halide or oxide precursor), and that all the rest crowd each other. In DFT's layers those groups do crowd each other. The assumption stands in for a real layer's defects and for reactions on top of it, so the groups' amounts can add up to more than a real face holds. One further run has a single group. Where a layer was calculated in two cells, and its lone fragment binds more strongly in the wider one than in the narrower, that gain is left out, as is any smaller repulsion."}, "checks_against_measurements": ["This model missed our pass mark against published processes (70% of each outcome right, and temperatures within 50 K, better than guessing their median and 75% in order). So did an earlier version, whose cases guided its changes. It ran at its own doses, on flat faces, and is fitted to no case, but wasn't built blind to any. Growth counted, self-limited or not, at any temperature that the paper tried, unless one foreign solid stayed favoured. The figures are rev-vdW-DF2's. Its new cases are too few for a pass. Of 6 processes that grew the metal, it grew it in 3, but all of those are just old cases with one more dose. In 6 that grew an oxide or a nitride, it grew no metal, but nothing else either. For 7 precursors, its temperatures of decomposition were a mean 219 K from the published ones (42% of the absolute temperature; +162 K with its sign), or 120 K (23%; +40 K) if their carbon can become graphite, against 85 K for guessing their median. Many of the published ones are only upper bounds, and one is disputed. On the old cases, which are no test of the changes, it grew the metal in 19 of the 24 that did (RPBE in 4, and rev-vdW-DF2 in 2 if every adsorbate crowds every other), and wrongly in 3 of the 11 that didn't. It was off by 78 K (16%; +58 K) in 18 lowest reported temperatures of growth, against 47 K for guessing, and by 267 K (50%; +255 K) in 8 of decomposition, or 126 K (24%; +37 K) with graphite, against 86 K. Temperatures outside 50 to 650 °C count as those ends, and without graphite 9 of the 15 precursors didn't decompose below 650 °C. Most of the processes that grew the metal burn the ligands of Ru, Rh or Ir, and none confirms the model's growth from a chloride, or of a silicide or an aluminide.", "The model also missed our pass mark on published processes for Co, Cu, Ni, Pt, W and four nitrides, with no silicide or aluminide among them. They were listed beforehand, but the model was then changed after runs on closely related cycles, and a few weren't calculated. In rev-vdW-DF2 it grew the metal in 13 of 15 that did (7 if every adsorbate crowds every other, and 4 in RPBE), though two of those were only a Cu precursor's own decomposition. The count stayed at 13 until more of nitrogen's steps were added, which made it 14, but that came after these results had been seen, so the gain is no test. It grew the metal in just 2 of 12 more that had been set aside as poorer tests. It grew a conducting nitride in 2 of 10 that did, and only from 450 °C. Of 28 that gave an oxide, another nitride or nothing, it wrongly grew the conductor in 11 (4 with that crowding), and nothing in 14. With O₂ or O₃ as the only co-reactant, all 12 processes of Co, Cu, Ni and W really gave oxides, but it gave the metal in 7. It was off by a mean 122 K (23% of the absolute temperature; +89 K with its sign) in 11 lowest reported temperatures of growth, most of all on the nitrides, against 79 K for guessing their median. In 11 temperatures of decomposition, many only bounds and none on Cu or Ni, it was off by 264 K (51%; +264 K), or 135 K (26%; +84 K) with graphite, against 66 K. Those figures count as 650 °C the 2 that didn't grow below that, and the 7 that didn't decompose (1 with graphite).", "Against the tabulated enthalpies of 26 whole reactions of 12 precursors (halides, carbonyls and RuO₄), for each molecule of precursor, the mean absolute error was 1.57 eV (47% of the mean size) in rev-vdW-DF2, 1.59 (47%) in r²SCAN+rVV10, 1.94 (57%) in optB88-vdW and 1.76 (52%) in RPBE. Every one was too far uphill in every method, so the methods' spread doesn't show this error. VASP repeated three of them in all but RPBE, and was a further 0.05 to 0.36 eV uphill (2% to 13% of the error). In rev-vdW-DF2, 93 differences between them of over 0.3 eV (5.1 on average) were 15% off, and 95% had the right sign. So rev-vdW-DF2 missed our pass mark (0.5 eV and 15%). For 3 that burn two precursors' ligands, the mean absolute error was 5.53 eV (8.9% of the mean size) in rev-vdW-DF2, 4.46 (7.1%) in r²SCAN+rVV10, 5.67 (9.1%) in optB88-vdW and 4.88 (7.8%) in RPBE. So rev-vdW-DF2 missed our pass mark (the same).", "Against 15 barriers of small molecules on Ru, Rh, Ir and NiAl, derived from measurements (three are those of functionals that match molecular beams, one of them RPBE), the mean absolute error was 0.41 eV (46% of the mean size) in rev-vdW-DF2, 0.50 (55%) in r²SCAN+rVV10, 0.35 (39%) in optB88-vdW and 0.16 (18%) in RPBE. On average rev-vdW-DF2 put the 7 from the gas 0.56 eV (77%) too low, the 5 splittings on the surface 0.29 eV (31%) too low and the 3 recombinations 0.28 eV (22%) too high. In rev-vdW-DF2, 29 differences between them of over 0.2 eV (0.87 on average) were 58% off, and 86% had the right sign. So rev-vdW-DF2 missed our pass mark (0.2 eV and 25%, with differences under 50% off and 85% right in sign). RPBE met it. Trends between faces are barely tested. No measured case had a halogen, a precursor or a large ligand, or was on Mo or a silicide.", "Against 9 binding energies of H, O and small molecules on Ru, Rh and Ir, derived from measurements, the mean absolute error was 0.33 eV (29% of the mean size) in rev-vdW-DF2, 0.49 (43%) in r²SCAN+rVV10, 0.33 (29%) in optB88-vdW and 0.29 (25%) in RPBE. In rev-vdW-DF2, all of them were too strong. RPBE's error is mostly that of NH₃ and two alkanes, which it binds too weakly or not at all. In rev-vdW-DF2, 7 differences between them of over 0.2 eV (0.61 on average) were 25% off, and 100% had the right sign. So rev-vdW-DF2 missed our pass mark (0.2 eV and 25%, with differences under 50% off and 85% right in sign). Trends between faces are barely tested. No measured case had a halogen, a precursor or a large ligand, or was on Mo or a compound."], "this_network": {"fragments": 101, "steps": {"with a saddle": 178, "with no saddle on their lowest proposed path": 4, "with an estimated top": 17}, "layers": 15}, "how_steps_are_given": "Each functional's list is the reaction energy and the barrier (electronic, in eV), and log10 of the rate constant per second at 200, 300 and 400 °C. All are for the bare face, and count from reactants that lie apart, so crowding changes them. A rate is the constant times each reactant's coverage, and a landing's is for one site at its dose's pressure. The bonds and the prefactor are rev-vdW-DF2's, and the prefactor goes with the electronic barrier at 300 °C. The lists of fastest steps rank only scissions, chosen transfers and desorption, and not additions or most other reverse steps, which may be faster.", "cycle": {"simulation": "rev-vdW-DF2's at 400 °C", "outcome": "self-limited growth, off the film's composition", "its last cycle's balance for each Hf atom, to two figures, without traces but with side reactions, which an endless supply of gas can make huge": "Hf(N(CH3)2)3Cp(g) + 2e+06 N2H4(g) → 0.33 Hf3N4(s) + 0.98 CpH(g) + 0.41 CH3NCH2(g) + 1.2 C2H4(g) + 0.066 NHNH(g) + 2.6 HCN(g) + 330000 H2(g) + 780000 N2(g) + 0.14 CH3(g) + 2.5e+06 NH3(g)", "route": "One closed route along that cycle's net flows, for one unit of Hf3N4. Others run beside it, so its net reaction needn't be the balance.", "net": {"reaction": "3 Hf(N(CH3)2)3Cp(g) + 3 N2H4(g) → Hf3N4(s) + 3 CpH(g) + 9/2 C2H4(g) + 9 HCN(g) + 15 H2(g) + 2 NH3(g)", "electronic energy, and free energy at 200, 300 and 400 °C with each gas at 1 bar, in eV": {"rev-vdW-DF2": [15.88, -6.59, -10.35, -14.13], "r²SCAN+rVV10": [17.88, -4.59, -8.35, -12.13], "optB88-vdW": [15.12, -7.35, -11.11, -14.89], "RPBE": [13.09, -9.38, -13.15, -16.92]}, "agreement": "The functionals agree on the sign at 300 °C, where they differ by up to 4.80 eV, or 45% of its mean size."}, "doses": [{"dose": "Hf(N(CH3)2)3Cp", "sum": "3 Hf(N(CH3)2)3Cp(g) → 3 Hf(cyclo[CCHCHCHCH])* + 9/2 C2H4(g) + 9 HCN(g) + 15 H2(g)", "steps": [{"step": "Hf(N(CH3)2)3Cp(g) → Hf(N(CH3)2)3(Cp)*", "times": "3", "rev-vdW-DF2": [-2.34, 0.0, 3.6, 3.6, 3.5], "r²SCAN+rVV10": [-2.99, 0.0, 3.6, 3.6, 3.5], "optB88-vdW": [-2.65, 0.0, 3.6, 3.6, 3.5], "RPBE": [0.85, 0.85, -16.0, -14.1, -12.8]}, {"step": "Hf(N(CH3)2)3(Cp)* → Hf(N(CH3)2)2(Cp)* + N(CH3)2*", "times": "3", "note": "Its top isn't a converged saddle, but is held where a learned potential's was.", "rev-vdW-DF2": [-0.96, 0.02, 12.0, 12.0, 12.0], "r²SCAN+rVV10": [-1.02, 0.0, 12.4, 12.4, 12.3], "optB88-vdW": [-0.97, 0.01, 12.1, 12.1, 12.1], "RPBE": [-1.52, 0.01, 12.1, 12.1, 12.1], "log10_prefactor": 12.2}, {"step": "Hf(N(CH3)2)2(Cp)* → Hf(N(CH3)2)(Cp)* + N(CH3)2*", "times": "3", "rev-vdW-DF2": [0.09, 0.91, 4.3, 6.0, 7.1], "r²SCAN+rVV10": [-0.01, 0.89, 4.6, 6.2, 7.3], "optB88-vdW": [0.05, 0.86, 4.9, 6.4, 7.5], "RPBE": [-0.35, 0.66, 7.0, 8.2, 9.0], "bonds_at_the_saddle": "Hf–N 3.63 Å", "log10_prefactor": 14.0}, {"step": "Hf(N(CH3)2)(Cp)* → Hf(Cp)* + N(CH3)2*", "times": "3", "rev-vdW-DF2": [1.18, 1.66, -4.2, -1.1, 1.0], "r²SCAN+rVV10": [1.08, 1.72, -4.9, -1.7, 0.5], "optB88-vdW": [1.13, 1.63, -3.9, -0.9, 1.2], "RPBE": [0.46, 1.56, -3.1, -0.3, 1.7], "bonds_at_the_saddle": "Hf–N 3.41 Å", "log10_prefactor": 13.4}, {"step": "Hf(Cp)* → Hf(cyclo[CCHCHCHCH])* + H*", "times": "3", "rev-vdW-DF2": [-0.05, 1.2, 1.4, 3.3, 4.7], "r²SCAN+rVV10": [-0.31, 1.16, 1.8, 3.6, 4.9], "optB88-vdW": [-0.17, 1.21, 1.3, 3.2, 4.6], "RPBE": [0.17, 1.58, -2.7, -0.1, 1.8], "bonds_at_the_saddle": "C–H 1.62 Å", "log10_prefactor": 13.8}, {"step": "N(CH3)2* → CH3NCH2* + H*", "times": "9", "rev-vdW-DF2": [0.17, 0.8, 4.2, 5.6, 6.5], "r²SCAN+rVV10": [-0.11, 0.85, 3.7, 5.1, 6.1], "optB88-vdW": [0.03, 0.78, 4.5, 5.8, 6.7], "RPBE": [0.11, 0.99, 2.2, 3.9, 5.1], "bonds_at_the_saddle": "C–H 2.09 Å", "log10_prefactor": 12.6}, {"step": "CH3NCH2* → CH3NCH* + H*", "times": "9", "rev-vdW-DF2": [0.15, 0.7, 6.7, 7.8, 8.6], "r²SCAN+rVV10": [0.14, 0.77, 6.0, 7.3, 8.1], "optB88-vdW": [0.09, 0.72, 6.6, 7.7, 8.5], "RPBE": [0.15, 0.82, 5.4, 6.7, 7.7], "bonds_at_the_saddle": "C–H 1.69 Å", "log10_prefactor": 14.0}, {"step": "CH3NCH* → CH2NCH* + H*", "times": "9", "rev-vdW-DF2": [0.57, 1.24, 1.2, 3.1, 4.6], "r²SCAN+rVV10": [0.29, 1.16, 1.9, 3.8, 5.1], "optB88-vdW": [0.43, 1.17, 1.9, 3.7, 5.1], "RPBE": [0.64, 1.39, -0.5, 1.8, 3.4], "bonds_at_the_saddle": "C–H 1.83 Å", "log10_prefactor": 14.0}, {"step": "CH2NCH* → HCN* + CH2*", "times": "9", "rev-vdW-DF2": [-0.11, 0.81, 5.3, 6.7, 7.7], "r²SCAN+rVV10": [-0.41, 0.72, 6.2, 7.4, 8.3], "optB88-vdW": [-0.22, 0.75, 5.9, 7.2, 8.1], "RPBE": [-0.2, 0.82, 5.1, 6.6, 7.6], "bonds_at_the_saddle": "N–C 1.93 Å", "log10_prefactor": 13.8}, {"step": "HCN* → HCN(g)", "times": "9", "rev-vdW-DF2": [1.82, 1.82, -2.2, 1.1, 3.4], "r²SCAN+rVV10": [2.22, 2.22, -6.5, -2.4, 0.4], "optB88-vdW": [1.94, 1.94, -3.4, 0.0, 2.5], "RPBE": [1.29, 1.29, 3.5, 5.7, 7.3], "log10_prefactor": 17.1}, {"step": "2 CH2* → C2H4*", "times": "9/2", "rev-vdW-DF2": [-0.79, 0.81, 4.5, 6.1, 7.1], "r²SCAN+rVV10": [-0.55, 1.11, 1.4, 3.5, 4.9], "optB88-vdW": [-0.7, 0.87, 3.9, 5.6, 6.7], "RPBE": [-0.85, 0.92, 3.4, 5.1, 6.3], "bonds_at_the_saddle": "C–C 2.32 Å", "log10_prefactor": 13.2}, {"step": "C2H4* → C2H4(g)", "times": "9/2", "rev-vdW-DF2": [0.98, 0.98, 5.9, 7.7, 8.9], "r²SCAN+rVV10": [1.46, 1.46, 0.8, 3.5, 5.3], "optB88-vdW": [1.14, 1.14, 4.2, 6.3, 7.7], "RPBE": [0.53, 0.53, 10.7, 11.7, 12.3], "log10_prefactor": 16.3}, {"step": "2 H* → H2*", "times": "15", "rev-vdW-DF2": [0.57, 1.15, 0.9, 3.0, 4.5], "r²SCAN+rVV10": [0.92, 1.37, -1.5, 1.1, 2.9], "optB88-vdW": [0.73, 1.28, -0.5, 1.8, 3.5], "RPBE": [0.76, 1.35, -1.2, 1.3, 3.0], "bonds_at_the_saddle": "H–H 1.17 Å", "log10_prefactor": 13.1}, {"step": "H2* → H2(g)", "times": "15", "rev-vdW-DF2": [0.15, 0.15, 12.4, 12.5, 12.6], "r²SCAN+rVV10": [0.22, 0.22, 11.7, 11.9, 12.1], "optB88-vdW": [0.16, 0.16, 12.3, 12.5, 12.5], "RPBE": [-0.05, 0.0, 13.0, 13.1, 13.1], "log10_prefactor": 13.9}]}, {"dose": "N2H4", "sum": "3 Hf(cyclo[CCHCHCHCH])* + 3 N2H4(g) → Hf3N4(s) + 3 CpH(g) + 2 NH3(g)", "steps": [{"step": "N2H4(g) → N2H4*", "times": "3", "rev-vdW-DF2": [-1.44, 0.0, 5.2, 5.1, 5.1], "r²SCAN+rVV10": [-1.6, 0.0, 5.2, 5.1, 5.1], "optB88-vdW": [-1.5, 0.0, 5.2, 5.1, 5.1], "RPBE": [-0.61, 0.0, 5.2, 5.1, 5.1]}, {"step": "N2H4* → NH2NH* + H*", "times": "3", "rev-vdW-DF2": [-0.71, 0.67, 7.0, 8.0, 8.7], "r²SCAN+rVV10": [-1.02, 0.65, 7.3, 8.2, 8.9], "optB88-vdW": [-0.89, 0.71, 6.6, 7.7, 8.4], "RPBE": [-0.9, 0.72, 6.5, 7.6, 8.4], "bonds_at_the_saddle": "N–H 1.39 Å", "log10_prefactor": 13.9}, {"step": "NH2NH* → NH2* + NH*", "times": "3", "rev-vdW-DF2": [-1.36, 0.67, 7.0, 8.2, 9.0], "r²SCAN+rVV10": [-1.69, 0.71, 6.6, 7.8, 8.7], "optB88-vdW": [-1.54, 0.59, 7.9, 8.9, 9.6], "RPBE": [-1.55, 0.64, 7.4, 8.5, 9.3], "bonds_at_the_saddle": "N–N 1.89 Å", "log10_prefactor": 14.1}, {"step": "2 NH2* → NH3* + NH*", "rev-vdW-DF2": [1.08, 1.08, 3.5, 5.6, 7.1], "r²SCAN+rVV10": [1.15, 1.15, 2.7, 5.0, 6.6], "optB88-vdW": [1.06, 1.06, 3.7, 5.8, 7.3], "RPBE": [0.8, 0.8, 6.5, 8.1, 9.2], "bonds_at_the_saddle": "N–H 1.41 Å, N–H 1.25 Å", "log10_prefactor": 15.1}, {"step": "NH2* + NH* → NH3* + N*", "rev-vdW-DF2": [1.4, 1.4, -1.7, 1.1, 3.0], "r²SCAN+rVV10": [1.51, 1.51, -2.9, 0.1, 2.2], "optB88-vdW": [1.45, 1.45, -2.3, 0.6, 2.6], "RPBE": [1.52, 1.52, -2.9, 0.0, 2.1], "bonds_at_the_saddle": "N–H 1.44 Å, N–H 1.26 Å", "log10_prefactor": 13.4}, {"step": "NH3* → NH3(g)", "times": "2", "rev-vdW-DF2": [1.07, 1.07, 4.5, 6.3, 7.5], "r²SCAN+rVV10": [1.17, 1.17, 3.4, 5.4, 6.7], "optB88-vdW": [1.11, 1.11, 4.1, 5.9, 7.2], "RPBE": [0.59, 0.59, 9.6, 10.5, 11.1], "log10_prefactor": 15.7}, {"step": "Hf(cyclo[CCHCHCHCH])* + H* → Hf(Cp)*", "times": "3", "rev-vdW-DF2": [0.05, 1.25, -0.3, 2.0, 3.6], "r²SCAN+rVV10": [0.31, 1.47, -2.7, 0.0, 1.9], "optB88-vdW": [0.17, 1.37, -1.7, 0.9, 2.6], "RPBE": [-0.17, 1.41, -2.1, 0.5, 2.4], "bonds_at_the_saddle": "C–H 1.62 Å", "log10_prefactor": 12.9}, {"step": "Hf(Cp)* + NH* → HfCp(NH)*", "times": "3", "rev-vdW-DF2": [-2.1, 0.31, 9.0, 9.6, 10.0], "r²SCAN+rVV10": [-1.97, 0.43, 7.8, 8.6, 9.1], "optB88-vdW": [-2.0, 0.36, 8.5, 9.1, 9.6], "RPBE": [-1.51, 0.6, 5.9, 7.0, 7.8], "bonds_at_the_saddle": "Hf–N 3.17 Å", "log10_prefactor": 12.3}, {"step": "HfCp(NH)* → HfCpN* + H*", "times": "3", "rev-vdW-DF2": [0.54, 1.02, 2.8, 4.5, 5.7], "r²SCAN+rVV10": [0.34, 1.03, 2.7, 4.4, 5.6], "optB88-vdW": [0.4, 1.04, 2.5, 4.3, 5.5], "RPBE": [0.43, 1.07, 2.3, 4.1, 5.3], "bonds_at_the_saddle": "N–H 1.46 Å", "log10_prefactor": 13.5}, {"step": "HfCpN* → HfN* + (Cp)*", "times": "3", "note": "Its top is the highest of several saddles.", "rev-vdW-DF2": [0.52, 0.86, 3.8, 5.3, 6.4], "r²SCAN+rVV10": [0.59, 0.92, 3.3, 4.9, 6.0], "optB88-vdW": [0.46, 0.82, 4.3, 5.8, 6.8], "RPBE": [0.77, 1.25, -0.3, 1.9, 3.5], "bonds_at_the_saddle": "Hf–C 2.98 Å", "log10_prefactor": 12.9}, {"step": "(Cp)* + H* → CpH*", "times": "3", "rev-vdW-DF2": [0.61, 1.42, -2.8, -0.2, 1.7], "r²SCAN+rVV10": [0.62, 1.52, -3.9, -1.1, 0.9], "optB88-vdW": [0.63, 1.44, -3.0, -0.4, 1.5], "RPBE": [0.65, 1.5, -3.7, -0.9, 1.0], "bonds_at_the_saddle": "C–H 1.68 Å", "log10_prefactor": 12.3}, {"step": "CpH* → CpH(g)", "times": "3", "rev-vdW-DF2": [1.72, 1.72, -0.3, 2.8, 5.0], "r²SCAN+rVV10": [2.26, 2.26, -6.1, -1.9, 1.0], "optB88-vdW": [1.93, 1.93, -2.5, 1.0, 3.5], "RPBE": [0.63, 0.63, 11.4, 12.5, 13.1], "log10_prefactor": 18.0}, {"step": "HfN* → HfN(s), as at a kink, with no saddle by assumption", "times": "3", "reaction_energy_eV": {"rev-vdW-DF2": -3.27, "r²SCAN+rVV10": -3.31, "optB88-vdW": -3.12, "RPBE": -2.89}}, {"step": "3 HfN(s) + N* → Hf3N4(s)", "reaction_energy_eV": {"rev-vdW-DF2": -1.29, "r²SCAN+rVV10": -1.35, "optB88-vdW": -1.24, "RPBE": -0.97}}]}]}, "competing_reactions": {"fastest_steps_of_each_reactant_and_ligand": {"Hf(N(CH3)2)3(Cp)*": [{"step": "Hf(N(CH3)2)3(Cp)* → Hf(N(CH3)2)2(Cp)* + N(CH3)2*", "values": "as above"}, {"step": "Hf(N(CH3)2)3(Cp)* → Hf(cyclo[CCHCHCHCH])(N(CH3)2)3* + H*", "rev-vdW-DF2": [-1.26, 0.8, 6.7, 7.8, 8.6], "r²SCAN+rVV10": [-1.48, 0.7, 7.7, 8.7, 9.3], "optB88-vdW": [-1.4, 0.82, 6.5, 7.7, 8.5], "RPBE": [-1.69, 0.61, 8.8, 9.5, 10.1], "bonds_at_the_saddle": "C–H 1.55 Å", "log10_prefactor": 14.9}, {"step": "Hf(N(CH3)2)3(Cp)* → Hf(CH3NCH2)(N(CH3)2)2(Cp)* + H*", "rev-vdW-DF2": [-0.85, 1.14, 2.6, 4.4, 5.7], "r²SCAN+rVV10": [-1.12, 1.15, 2.5, 4.3, 5.6], "optB88-vdW": [-0.94, 1.12, 2.8, 4.6, 5.8], "RPBE": [-1.12, 1.21, 1.8, 3.8, 5.2], "bonds_at_the_saddle": "C–H 1.75 Å", "log10_prefactor": 14.4}, {"step": "Hf(N(CH3)2)3(Cp)* → Hf(N(CH3)2)3Cp(g)", "rev-vdW-DF2": [2.34, 2.34, -1.4, 2.7, 5.6], "r²SCAN+rVV10": [2.99, 2.99, -8.4, -3.0, 0.8], "optB88-vdW": [2.65, 2.65, -4.7, 0.0, 3.3], "RPBE": [-0.85, 0.0, 13.0, 13.1, 13.1], "log10_prefactor": 23.3}], "N2H4*": [{"step": "N(CH3)2* + N2H4* → HN(CH3)2* + NH2NH*", "rev-vdW-DF2": [-0.27, 0.0, 13.0, 13.1, 13.1], "r²SCAN+rVV10": [-0.3, 0.0, 13.0, 13.1, 13.1], "optB88-vdW": [-0.29, 0.0, 13.0, 13.1, 13.1], "RPBE": [-0.22, 0.0, 13.0, 13.1, 13.0], "bonds_at_the_saddle": "N–H 1.24 Å, N–H 1.40 Å", "log10_prefactor": 13.1}, {"step": "N2H4* → 2 NH2*", "rev-vdW-DF2": [-2.72, 0.23, 11.7, 12.0, 12.2], "r²SCAN+rVV10": [-3.13, 0.28, 11.2, 11.6, 11.9], "optB88-vdW": [-2.89, 0.19, 12.2, 12.4, 12.6], "RPBE": [-2.78, 0.22, 11.8, 12.1, 12.3], "bonds_at_the_saddle": "N–N 1.69 Å", "log10_prefactor": 14.0}, {"step": "N2H4* → NH2NH* + H*", "values": "as above"}, {"step": "N2H4* → N2H4(g)", "rev-vdW-DF2": [1.44, 1.44, 2.5, 5.0, 6.8], "r²SCAN+rVV10": [1.6, 1.6, 0.9, 3.7, 5.6], "optB88-vdW": [1.5, 1.5, 2.0, 4.6, 6.4], "RPBE": [0.61, 0.61, 11.4, 12.4, 13.0], "log10_prefactor": 17.7}], "N(CH3)2*": [{"step": "N(CH3)2* + N2H4* → HN(CH3)2* + NH2NH*", "values": "as above"}, {"step": "N(CH3)2* → CH3NCH2* + H*", "values": "as above"}], "(Cp)*": [{"step": "(Cp)* → cyclo[CCHCHCHCH]* + H*", "rev-vdW-DF2": [0.37, 1.6, -3.6, -0.8, 1.1], "r²SCAN+rVV10": [0.07, 1.48, -2.3, 0.2, 2.0], "optB88-vdW": [0.23, 1.56, -3.1, -0.5, 1.4], "RPBE": [0.3, 1.57, -3.2, -0.5, 1.3], "bonds_at_the_saddle": "C–H 1.68 Å", "log10_prefactor": 13.2}]}, "the_precursor_alone": {"about": "One dose and purge of the precursor on the clean face at 400 °C, in rev-vdW-DF2's simulation.", "gases_given_off_less_taken_up_per_nm2": {"H2(g)": 13, "HCN(g)": 6.1, "C2H4(g)": 3.3, "Hf(N(CH3)2)3Cp(g)": -2.9, "CH3NCH2(g)": 1.5, "CH3(g)": 0.31, "CH4(g)": 0.073}, "left_on_each_nm2": {"Hf(cyclo[CCHCHCHCH])*": 2.3, "CN*": 1.0, "cyclo[CCHCHCHCH]*": 0.55, "Hf*": 0.54}, "one_of_its_routes": "Hf(N(CH3)2)3Cp(g) → Hf(cyclo[CCHCHCHCH])* + 3 CH3NCH2(g) + 2 H2(g)", "steps": [{"step": "Hf(N(CH3)2)3Cp(g) → Hf(N(CH3)2)3(Cp)*", "values": "as above"}, {"step": "Hf(N(CH3)2)3(Cp)* → Hf(N(CH3)2)2(Cp)* + N(CH3)2*", "values": "as above"}, {"step": "Hf(N(CH3)2)2(Cp)* → Hf(N(CH3)2)(Cp)* + N(CH3)2*", "values": "as above"}, {"step": "Hf(N(CH3)2)(Cp)* → Hf(Cp)* + N(CH3)2*", "values": "as above"}, {"step": "Hf(Cp)* → Hf(cyclo[CCHCHCHCH])* + H*", "values": "as above"}, {"step": "N(CH3)2* → CH3NCH2* + H*", "times": "3", "values": "as above"}, {"step": "CH3NCH2* → CH3NCH2(g)", "times": "3", "rev-vdW-DF2": [1.97, 1.97, -3.6, 0.0, 2.5], "r²SCAN+rVV10": [2.43, 2.43, -8.5, -4.1, -1.0], "optB88-vdW": [2.15, 2.15, -5.5, -1.6, 1.1], "RPBE": [1.34, 1.34, 3.1, 5.5, 7.2], "log10_prefactor": 17.3}, {"step": "2 H* → H2*", "times": "2", "values": "as above"}, {"step": "H2* → H2(g)", "times": "2", "values": "as above"}]}, "by_thermodynamics": {"about": "Each reactant's most favourable overall reaction by itself or with the film, whatever its rate, among the calculated solids and this network's gases, by rev-vdW-DF2's free energy at 300 °C.", "Hf(N(CH3)2)3Cp": {"reaction": "5 HfN(s) + Hf(N(CH3)2)3Cp(g) → 2 Hf3N4(s) + 21/4 C(s) + 23/4 CH4(g)", "electronic energy, and free energy at 200, 300 and 400 °C with each gas at 1 bar, in eV": {"rev-vdW-DF2": [-6.93, -9.89, -10.41, -10.92], "r²SCAN+rVV10": [-7.93, -10.89, -11.41, -11.92], "optB88-vdW": [-7.21, -10.17, -10.69, -11.2], "RPBE": [-5.91, -8.87, -9.39, -9.9]}, "agreement": "The functionals agree on the sign at 300 °C, where they differ by up to 2.02 eV, or 19% of its mean size."}, "N2H4": {"reaction": "6 HfN(s) + N2H4(g) → 2 Hf3N4(s) + 2 H2(g)", "electronic energy, and free energy at 200, 300 and 400 °C with each gas at 1 bar, in eV": {"rev-vdW-DF2": [-2.04, -2.77, -2.83, -2.89], "r²SCAN+rVV10": [-2.75, -3.48, -3.53, -3.6], "optB88-vdW": [-2.42, -3.15, -3.21, -3.27], "RPBE": [-1.13, -1.86, -1.92, -1.98]}, "agreement": "The functionals agree on the sign at 300 °C, where they differ by up to 1.61 eV, or 56% of its mean size."}}, "decomposition_in_the_gas": {"method": "Single points in Gaussian bases in our DFT code, on PBE0-D3(BJ) structures, for the single steps that a search with the learned potential OrbMol-v2 found likeliest. Saddles have transition-state theory's rates, and bonds that break without one a ceiling, from rejoining at every collision. The rates are for 10 Pa of the vapour in 100 Pa of N2, and are forward ones alone, so less is lost where the products rejoin. Surfaces, chains and routes of several steps aren't counted, and can be far faster. Against 5 measured rates of silanes' and aluminium alkyls' eliminations at high pressure, the rates were off by a mean factor of 18.1 in ωB97M-V, 19.8 in PBE0-D3(BJ) and 86.0 in r²SCAN-D4. As free-energy barriers, in ωB97M-V, 8 differences between them of over 0.2 eV (0.68 on average) were 29% off, and 100% had the right sign. So ωB97M-V missed our pass mark (tenfold, with differences under 50% off and 85% right in sign). No transition metal's rate was checked, nor the slowing at low pressure. These rates aren't in the simulation.", "Hf(N(CH3)2)3Cp": {"fastest_at_400_°C": "Hf(N(CH3)2)3Cp → Hf(CH3NCH2)(N(CH3)2)Cp + HN(CH3)2", "log10 of the calculated channels' forward rate per second at 200, 300 and 400 °C": {"ωB97M-V": [-5.3, -1.1, 1.3], "PBE0-D3(BJ)": [-4.9, -0.8, 2.1], "r²SCAN-D4": [-5.4, -1.2, 1.8], "ωB97M(2)": [-5.5, -1.2, 1.6]}}, "N2H4": {"fastest_at_400_°C": "N2H4 → 2 NH2", "doubts": ["The total lacks N2H4 → NHNH + H2, which has no rate but may be faster."], "log10 of a ceiling on the calculated channels' forward rate per second at 200, 300 and 400 °C": {"ωB97M-V": [-16.7, -11.6, -8.0], "PBE0-D3(BJ)": [-16.1, -11.1, -7.6], "r²SCAN-D4": [-13.5, -9.0, -5.9], "ωB97M(2)": [-16.8, -11.7, -8.1], "CCSD(T)": [-15.6, -10.7, -7.3]}}}}, "simulated_growth": {"about": "Simulated every 25 °C. Growth is the metal's atoms a nm² in the last cycle, and counts from 0.15. It's unlimited, as in chemical vapour deposition, if it's over 30 or if a dose of the precursor by itself still deposits over a quarter as much after 200 to 1,900 s of it, on the shared steps, which lack any traps or routes that this cycle's add. That deposit may then still be changing, by tenfold or more. What one reactant deposits otherwise is named at about that share, and etching is a net loss of the metal. Such rates assume an endless supply of gas. Self-limited growth needn't be saturated, since the cycle may clear the residues that stop a reactant by itself. A window is where growth is self-limited, the metal's share of the deposit is within 9 at.% of the film's, the precursor doesn't go on depositing with its residues, and no foreign solid is named. One is named only if it's favoured at the end of every dose (in unlimited growth, of the precursor's), among the elements and the incomplete set of compounds, nearly all binary, that were calculated. The face also has to hold over one atom a nm² of each of its foreign elements, even if only in whole ligands, so a solid may be favoured within a window too. Of several, the one that gains most for each of its atoms is named, though another may be more stable. Here a deposit with over 7 N for 6 Hf is off the film's composition too, since Hf3N4 would otherwise count as HfN. Wherever growth passed those tests as self-limited, up to five cycles were also run with the precursor's dose 100 times as long, and likewise with that of any co-reactant with Al or Zn. The precursor's part of a deposit is its metal, and that co-reactant's is all the rest. Unless that part was then under 4.5 atoms a nm², or under 7.5 times the usual growth, whole runs followed with the dose 10 and 100 times as long, and one that swings gives its mean. A rise from one length to the next is steep if each usual dose's length adds over 0.15 atoms a nm², and over a quarter of the usual growth. Growth doesn't count as self-limited where that part passes 45 atoms a nm² (80 for the precursor on a metal, with a co-reactant of Si or B, or with one of Al or Zn where the precursor alone deposits under 0.15) with or after a steep rise, even if it then levels off. Where the hundredfold dose gave under 45, but over 13.5 and over 22.5 times the usual growth, a dose 1,000 times as long was run too, which counts only if its own rise is steep. All those runs start from the clean face, which a longer dose can poison sooner, so a rise can be missed. The amounts are given up to 400 °C, and not for the further runs. All four functionals put every checked deposition from a halide, a carbonyl or RuO4 too far uphill, by about half of its enthalpy's mean size, so a lack of growth, or etching, may be false even where they agree.", "doubt": "On a nitride the model has only some of the states through which a real cycle may run, and the metal has to lose its halogens and organic ligands before it joins the film. That can decide the outcome, so a lack of growth may be false. In rev-vdW-DF2 a deposit of another composition grows at 375 to 650 °C, which doesn't count as the film. At 375 °C the solids gain 1.3 N for each Hf. What the precursor deposits by itself may be the film, or a solid that would soon cover the face, though it grows at this face's rates. The precursor's carbon has no sink in the model's main runs, so any that stays shuts the face, and limits the growth by assumption. A lack of deposition by the precursor alone, or a window's upper end, is therefore no sign that it's stable. In the other limit, if its carbon can also become graphite with no barrier, which may be too easy, the precursor alone first goes on depositing at 500 °C in rev-vdW-DF2. Only bare C atoms and chains become graphite, so any other fragments can jam the face, and delay that by over 100 K. Near or below the simulated amounts of NH2*, DFT's layers rebuild the face or react, so their saturation is unsure, and a real face may go on reacting.", "rev-vdW-DF2": {"outcomes": {"50 to 125 °C": "no growth of HfN", "150 to 175 °C": "no growth of HfN, with solid C favoured", "200 to 350 °C": "no growth of HfN", "375 to 450 °C": "self-limited growth, off the film's composition", "475 to 575 °C": "self-limited growth, off the film's composition; a dose converts or removes nearly all of the main solid within reach, so the amounts may depend on that assumed depth", "600 °C": "unlimited growth, off the film's composition, with solid C favoured; a dose converts or removes nearly all of the main solid within reach, so the amounts may depend on that assumed depth", "625 °C": "unlimited growth, off the film's composition, with solid HfC favoured; a dose converts or removes nearly all of the main solid within reach, so the amounts may depend on that assumed depth", "650 °C": "unlimited growth, off the film's composition, with solid HfC favoured"}, "°C": [100, 150, 200, 250, 300, 350, 400], "Hf in a cycle": [0, 0, 0, 0.019, 0.046, 0.068, 0.54], "N in a cycle": [0, 0, 0, 0.025, 0.062, 0.091, 0.72], "Hf from the precursor alone, with no sink for its carbon": [0, 0, 0, 0, 0, 0, 0], "Hf from the precursor alone, if its residues can form solids, and its carbon graphite, with no barrier": [0, 0, 0, 0, 0, 0, 0], "C left in broken ligands by its first dose": [1.6, 2.0, 0.094, 0.67, 4.8, 12, 15], "at_350_°C_where_the_cycles_give_no_growth": {"left_on_each_nm2": {"cyclo[CCHCHCHCH]*": 2.3, "NH*": 0.18, "(Cp)*": 0.16, "CN*": 0.11}, "most_limiting_step": "CpH* → CpH(g), in the dose and purge of N2H4. Its barrier on the bare face is 1.72 eV. Made ten times faster both ways, it raises the growth a few cycles later from 0.068 to 0.34, the most of 45 tried that pile up no residue. Over the last 20 of 200 more cycles the mean growth is 0.35 with that haste, and 0.068 without."}}, "r²SCAN+rVV10": {"outcomes": {"50 to 125 °C": "no growth of HfN", "150 to 225 °C": "no growth of HfN, with solid C favoured", "250 to 375 °C": "no growth of HfN", "400 to 550 °C": "self-limited growth, off the film's composition", "575 to 600 °C": "self-limited growth, off the film's composition; a dose converts or removes nearly all of the main solid within reach, so the amounts may depend on that assumed depth", "625 °C": "self-limited growth, off the film's composition; a dose converts or removes nearly all of the main solid within reach, so the amounts may depend on that assumed depth; the precursor by itself deposits more if its residues can form HfC", "650 °C": "unlimited growth, off the film's composition, with solid HfC favoured; a dose converts or removes nearly all of the main solid within reach, so the amounts may depend on that assumed depth; the precursor by itself deposits more if its residues can form HfC"}, "°C": [100, 150, 200, 250, 300, 350, 400], "Hf in a cycle": [0, 0, 0, 0.0052, 0.012, 0.074, 0.16], "N in a cycle": [0, 0, 0, 0.0069, 0.017, 0.099, 0.21], "Hf from the precursor alone, with no sink for its carbon": [0, 0, 0, 0, 0, 0, 0], "Hf from the precursor alone, if its residues can form solids, and its carbon graphite, with no barrier": [0, 0, 0, 0, 0, 0, 0], "C left in broken ligands by its first dose": [4.3, 4.2, 3.3, 2.7, 2.9, 9.2, 11], "at_375_°C_where_the_cycles_give_no_growth": {"left_on_each_nm2": {"NH*": 3.3, "CN*": 1.7, "cyclo[CCHCHCHCH]*": 1.6, "NH2*": 0.54}, "most_limiting_step": "CpH* → CpH(g), in the dose and purge of N2H4. Its barrier on the bare face is 2.26 eV. Made ten times faster both ways, it raises the growth a few cycles later from 0.1 to 0.16, the most of 46 tried that pile up no residue. Over the last 20 of 200 more cycles the mean growth is 0.2 with that haste, and 0.1 without."}}, "optB88-vdW": {"outcomes": {"50 to 125 °C": "no growth of HfN", "150 to 175 °C": "no growth of HfN, with solid C favoured", "200 to 375 °C": "no growth of HfN", "400 to 450 °C": "self-limited growth, off the film's composition", "475 to 550 °C": "self-limited growth, off the film's composition; a dose converts or removes nearly all of the main solid within reach, so the amounts may depend on that assumed depth", "575 to 600 °C": "unlimited growth, off the film's composition, with solid HfC favoured; a dose converts or removes nearly all of the main solid within reach, so the amounts may depend on that assumed depth", "625 to 650 °C": "unlimited growth, off the film's composition, with solid HfC favoured"}, "°C": [100, 150, 200, 250, 300, 350, 400], "Hf in a cycle": [0, 0, 0, 0.021, 0.082, 0.088, 0.34], "N in a cycle": [0, 0, 0, 0.028, 0.11, 0.12, 0.46], "Hf from the precursor alone, with no sink for its carbon": [0, 0, 0, 0, 0, 0, 0], "Hf from the precursor alone, if its residues can form solids, and its carbon graphite, with no barrier": [0, 0, 0, 0, 0, 0, 0], "C left in broken ligands by its first dose": [3.1, 3.0, 1.0, 1.8, 6.8, 12, 12], "at_375_°C_where_the_cycles_give_no_growth": {"left_on_each_nm2": {"cyclo[CCHCHCHCH]*": 2.1, "NH*": 0.47, "CN*": 0.42}, "most_limiting_step": "(Cp)* + H* → CpH*, in the dose and purge of Hf(N(CH3)2)3Cp. Its barrier on the bare face is 1.44 eV. Made ten times faster both ways, it raises the growth a few cycles later from 0.14 to 0.37, the most of 52 tried that pile up no residue. Over the last 20 of 200 more cycles the mean growth is 0.38 with that haste, and 0.14 without."}}, "RPBE": {"outcomes": {"50 to 650 °C": "no growth of HfN"}, "°C": [100, 150, 200, 250, 300, 350, 400], "Hf in a cycle": [0, 0, 0, 0, 0, 0, 0], "N in a cycle": [0, 0, 0, 0, 0, 0, 0], "Hf from the precursor alone, with no sink for its carbon": [0, 0, 0, 0, 0, 0, 0], "Hf from the precursor alone, if its residues can form solids, and its carbon graphite, with no barrier": [0, 0, 0, 0, 0, 0, 0], "C left in broken ligands by its first dose": [0, 0, 0, 0, 0, 0, 0], "at_400_°C_where_the_cycles_give_no_growth": {"left_on_each_nm2": {"NH*": 0.51}}}, "rev-vdW-DF2, if every adsorbate crowds every other": {"50 to 225 °C": "no growth of HfN", "250 to 325 °C": "self-limited growth, off the film's composition", "350 °C": "no growth of HfN", "375 to 400 °C": "no growth of HfN, with solid C favoured", "425 to 450 °C": "self-limited growth, off the film's composition", "475 to 500 °C": "self-limited growth, off the film's composition; a dose converts or removes nearly all of the main solid within reach, so the amounts may depend on that assumed depth", "525 to 600 °C": "unlimited growth, off the film's composition, with solid C favoured; a dose converts or removes nearly all of the main solid within reach, so the amounts may depend on that assumed depth", "625 to 650 °C": "unlimited growth, off the film's composition, with solid HfC favoured"}}, "one_simulated_cycle": {"about": "Cycle 7 of rev-vdW-DF2's simulation at 400 °C, on each nm². Only the largest amounts are given.", "doses": [{"dose": "Hf(N(CH3)2)3Cp", "gases_given_off_less_taken_up": {"H2(g)": 2.5, "HCN(g)": 1.2, "C2H4(g)": 0.64, "Hf(N(CH3)2)3Cp(g)": -0.54, "CH3NCH2(g)": 0.22, "CH3(g)": 0.077, "CpH(g)": 0.045}, "left_after_its_purge": {"cyclo[CCHCHCHCH]*": 2.3, "Hf(cyclo[CCHCHCHCH])*": 0.28, "CN*": 0.24}, "change_in_solids": {"HfN(s)": 1.0, "Hf3N4(s)": -0.25}}, {"dose": "N2H4", "gases_given_off_less_taken_up": {"NH3(g)": 1300000, "N2H4(g)": -1100000, "N2(g)": 420000, "H2(g)": 180000, "CpH(g)": 0.48, "HCN(g)": 0.23, "NHNH(g)": 0.035}, "left_after_its_purge": {"cyclo[CCHCHCHCH]*": 2.0}, "change_in_solids": {"HfN(s)": -1.0, "Hf3N4(s)": 0.43}}]}, "simulated_window_up_to_400_°C": {"rev-vdW-DF2": "none", "r²SCAN+rVV10": "none", "optB88-vdW": "none", "RPBE": "none", "agreement": "No functional has one.", "rev-vdW-DF2, if every adsorbate crowds every other": "none", "self-limited growth, without the window's other conditions": {"rev-vdW-DF2": "375 to 400 °C", "r²SCAN+rVV10": "400 °C", "optB88-vdW": "400 °C", "RPBE": "none"}}}